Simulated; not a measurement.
{"formula": "Ce3Cu4Sn4", "space_group": "Immm", "property": "relaxed structure and formation energy", "method": {"name": "r²SCAN", "program": "dft", "known_error": "On alloys and other crystals with few anions or none in our tests, it missed measured formation enthalpies by 0.05 eV per atom and volumes by 1.5% on average."}, "notes": ["A learned potential took the relaxation's first steps, and DFT finished it. No distortion of lower symmetry was looked for, except any that an order of spins or orbitals brings, so the crystal may be unstable against one.", "The values with spin–orbit coupling rest on a further run, with no atom moved and the spins started along c. All the others leave it out.", "The hull is built from a list of measured and predicted phases of these elements, in the same method. Most of those were relaxed by a learned potential and then loosely by DFT, which in a few left the potential's cell as it was.", "In our tests the cohesive energies of 22 transition metals missed by 0.4 eV per atom on average, and a compound carries its elements' errors in proportion.", "The states at the Fermi level are averaged over about 0.1 eV.", "A label such as Ce1 counts that element's sites, in the structure's order.", "The formation energy is relative to fcc Ce, fcc Cu and grey Sn.", "Our list of phases has no other structure of this formula, so none was compared.", "r²SCAN leaves the 4f electron of trivalent Ce at the Fermi level, which can make an insulator a metal. A partly filled 4f shell has several states in r²SCAN, and a calculation can end in one that is up to 0.1 eV per atom above the lowest. r²SCAN puts grey tin, the reference for Sn, about 0.1 eV per atom too far below white tin, the metal (against the real difference in Mehl et al., arXiv:2010.07168). So a metal's formation energy can be about 0.1 eV too high for each Sn atom, as our fit to measured intermetallics also finds, with a wide scatter. That changes its energy above the hull only where elemental Sn is a competing phase.", "r²SCAN can give a metal moments that are too large, or that the real one lacks, and can choose the wrong order.", "The moment on Ce is the spin alone, without the orbital moment, which opposes the spin and is usually larger."], "caution": "Some of these results are doubtful; see the notes after them.", "structure": {"cell": {"a": 4.618, "b": 6.99, "c": 15.083}, "sites": [["Ce", "2a", 0, 0, 0], ["Ce", "4j", 0.5, 0, 0.3651], ["Cu", "8l", 0, 0.3191, 0.3333], ["Sn", "4h", 0, 0.1998, 0.5], ["Sn", "4i", 0, 0, 0.2166]], "relaxed_in": "r²SCAN", "before_relaxation": {"source": "a calculated one from the Materials Project", "space_group": "Immm", "cell": {"a": 4.626, "b": 6.971, "c": 14.97}, "sites": [["Ce", "2a", 0, 0, 0], ["Ce", "4j", 0.5, 0, 0.367], ["Cu", "8l", 0, 0.3167, 0.3323], ["Sn", "4h", 0, 0.2024, 0.5], ["Sn", "4i", 0, 0, 0.2165]]}}, "values": {"formation_energy_eV_per_atom": -0.538, "energy_above_hull_meV_per_atom": 0, "cohesive_energy_eV_per_atom": 4.22, "band_gap_eV": 0.0, "states_at_fermi_level_per_eV_per_atom": 0.37, "unenhanced_sommerfeld_coefficient_mJ_per_K2_per_mol_of_atoms": 0.87, "density_g_per_cm3": 7.84, "volume_Å3_per_atom": 22.13, "magnetic_order": "antiferromagnetic", "kind_of_order_is_decided_in_this_method": false, "net_moment_μB_per_formula_unit": 0.0, "formation_energy_with_spin_orbit_eV_per_atom": -0.537, "band_gap_with_spin_orbit_eV": 0.0, "states_at_fermi_level_with_spin_orbit_per_eV_per_atom": 0.39, "dimensions_of_bonding": 3, "is_polar": false, "nearest_neighbours_Å": {"Cu–Cu": 2.53, "Cu–Sn": 2.65, "Ce–Sn": 3.12}, "neighbours": {"Ce1": "6 Sn (4 at 3.12 and 2 at 3.27 Å), 8 Cu at 3.64 Å and 4 Ce at 4.04 Å", "Ce2": "8 Sn (2 at 3.22, 4 at 3.38 and 2 at 3.71 Å), 6 Cu at 3.25 Å and 3 Ce (2 at 4.04 and 1 at 4.07 Å)", "Cu": "1 Cu at 2.53 Å, 4 Sn (1 at 2.65, 2 at 2.74 and 1 at 2.84 Å) and 3 Ce at 3.25 Å", "Sn1": "2 Cu at 2.65 Å, 1 Sn at 2.79 Å and 6 Ce (2 at 3.12 and 4 at 3.38 Å)", "Sn2": "6 Cu (4 at 2.74 and 2 at 2.84 Å) and 5 Ce (2 at 3.22, 1 at 3.27 and 2 at 3.71 Å)"}, "lowest_mixture_of_other_formulas": [{"formula": "CeCuSn", "space_group": "F-43m", "share_of_atoms": 0.545, "formation_energy_eV_per_atom": -0.606, "structure_is_from": "OQMD"}, {"formula": "CeCu2Sn2", "space_group": "P4/nmm", "share_of_atoms": 0.455, "formation_energy_eV_per_atom": -0.441, "structure_is_from": "the Materials Project"}], "energy_above_that_mixture_meV_per_atom": -7}, "notes_on_the_results": {"notes": ["The relaxed crystal is itself among the listed phases, one from the Materials Project, and the Materials Project or the COD lists a sample in its space group.", "The magnetic order is undecided, since the states that were compared may fill their orbitals differently.", "In its magnetic order, a distortion shifts atoms by up to 0.01 Å, which is averaged out in the structure that is given."]}, "run_times": {"relaxation_and_ground_state": ["r²SCAN single point, 3 runs (11 atoms): from 98 s (200 k-points, light settings) to 2.8 min (240 k-points, spin-polarised, light settings) on 4 vCPUs, summing to 6.4 min.", "r²SCAN single point, 15 runs (spin-polarised): from 59 s (11 atoms, 240 k-points, light settings) to 57 min (22 atoms, 120 k-points, light settings) on 16 vCPUs, summing to 2.3 h.", "r²SCAN single point, 3 runs (22 atoms, spin-polarised): from 30 min (192 k-points) to 64 min (6×6×6 k-mesh) on 32 vCPUs (AMD EPYC), summing to 2.4 h.", "r²SCAN relaxation (11 atoms, 200 k-points, spin-polarised, 6 steps): 3.7 min on 16 vCPUs (Intel Xeon).", "r²SCAN relaxation (11 atoms, 432 k-points, spin-polarised, 5 steps): 19 min on 4 vCPUs (Intel Xeon Platinum 8488C).", "r²SCAN relaxation, 2 runs (22 atoms, 100 k-points, spin-polarised): 45 min (6 steps) and 1.7 h (9 steps) on 32 vCPUs (AMD EPYC).", "r²SCAN relaxation, with its SCF unconverged, 4 runs (22 atoms, spin-polarised): from 7.6 min (100 k-points) to 42 min (6×6×6 k-mesh) on 16 vCPUs (AMD EPYC), summing to 93 min.", "r²SCAN single point, with its SCF unconverged, 2 runs (22 atoms, spin-polarised): 11 min (120 k-points, light settings) and 14 min (6×6×6 k-mesh) on 16 vCPUs (AMD EPYC).", "r²SCAN relaxation, out of memory (22 atoms, 6×6×6 k-mesh, spin-polarised): 4 s on 32 vCPUs (AMD EPYC).", "r²SCAN single point with band energies, with its SCF unconverged, 4 runs (22 atoms, 6×6×6 k-mesh, spin-polarised): from 11 min to 27 min (both of those: bands at 150 k-points) on 16 vCPUs (AMD EPYC), summing to 75 min.", "r²SCAN single point with band energies, 2 runs (22 atoms, 6×6×6 k-mesh, spin-polarised): 66 min (bands at 151 k-points) and 76 min (bands at 150 k-points) on 32 vCPUs (AMD EPYC).", "r²SCAN single point with density of states (22 atoms, 48 k-points, 384-point k-mesh for the density of states, spin-polarised): 22 min on 16 vCPUs (AMD EPYC).", "r²SCAN+SOC single point with density of states, with its SCF unconverged (22 atoms, 48 k-points, 384-point k-mesh for the density of states): 63 min on 16 vCPUs (AMD EPYC).", "r²SCAN+SOC single point with density of states (22 atoms, 48 k-points, 384-point k-mesh for the density of states): 2.6 h on 32 vCPUs (AMD EPYC).", "Together these used 430 vCPU-hours."]}}